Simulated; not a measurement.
{"formula": "KBa2P5O15", "space_group": "Pc", "property": "elastic stiffness", "method": {"name": "r²SCAN, from the stresses under strains of about 1% with the atoms relaxed, at 0 K", "program": "dft", "known_error": "In our tests of r²SCAN on semiconductors and insulators without moments, the bulk modulus was typically 6% from the measured one (167 crystals), and the shear modulus 4%, mostly too high (57)."}, "notes": ["The constants are the independent ones, in Voigt's notation, with x along a and y in the plane of a and b.", "The first three moduli are a polycrystal's, as Hill's means of Reuss's and Voigt's bounds, and they give the sound speeds and the Debye temperature. The hydrostatic bulk modulus is a single crystal's, in the limit of zero pressure. The minimum conductivity is Cahill's estimate of what vibrations alone would carry in the same solid fully disordered, at high temperature, and isn't the crystal's.", "An elastically stable crystal can still have unstable vibrations.", "The remaining notes are on the crystal's structure and ground state.", "The gap in r²SCAN is typically 20 to 30% too narrow, by our tests."], "structure": {"cell": {"a": 8.651, "b": 7.33, "c": 13.798, "beta": 128.36}, "sites": [["K", "2a", 0, 0.1435, 0.0025], ["Ba", "2a", 0.1784, 0.336, 0.3782], ["Ba", "2a", 0.5906, 0.3711, 0.2899], ["P", "2a", 0.091, 0.3999, 0.6072], ["P", "2a", 0.3821, 0.1611, 0.9825], ["P", "2a", 0.4149, 0.8465, 0.2823], ["P", "2a", 0.7582, 0.3464, 0.6189], ["P", "2a", 0.8024, 0.0477, 0.1854], ["O", "2a", 0.1966, 0.4483, 0.1984], ["O", "2a", 0.2381, 0.2337, 0.6443], ["O", "2a", 0.2753, 0.0048, 0.4737], ["O", "2a", 0.3237, 0.2132, 0.8508], ["O", "2a", 0.3558, 0.3296, 0.0324], ["O", "2a", 0.4159, 0.0475, 0.2714], ["O", "2a", 0.5743, 0.3544, 0.4882], ["O", "2a", 0.5945, 0.2641, 0.8328], ["O", "2a", 0.6101, 0.1166, 0.0546], ["O", "2a", 0.7609, 0.166, 0.6845], ["O", "2a", 0.8145, 0.1231, 0.2905], ["O", "2a", 0.8112, 0.5, 0.7049], ["O", "2a", 0.9367, 0.3012, 0.6159], ["O", "2a", 0.9699, 0.0834, 0.1843], ["O", "2a", 0.9908, 0.4439, 0.4748]], "relaxed_in": "r²SCAN", "starting_structure": "a measured one from the Crystallography Open Database"}, "values": {"bulk_modulus_GPa": 42.0, "shear_modulus_GPa": 20.2, "young_modulus_GPa": 52.2, "poisson_ratio": 0.29, "elastically_stable": true, "elastic_constants_GPa": {"C11": 72.5, "C12": 25.8, "C13": 34.8, "C22": 65.4, "C23": 31.6, "C33": 58.4, "C44": 20.1, "C55": 26.3, "C66": 24.3, "C15": 1.8, "C25": 0.1, "C35": 7.1, "C46": 3.5}, "density_g_per_cm3": 3.43, "hydrostatic_bulk_modulus_GPa": 41.7, "bulk_modulus_bounds_GPa": [41.7, 42.3], "shear_modulus_bounds_GPa": [19.3, 21.1], "universal_anisotropy_index": 0.47, "bulk_over_shear_modulus": 2.08, "young_moduli_along_x_y_z_GPa": [50.6, 46.9, 33.6], "linear_compressibilities_along_x_y_z_per_TPa": [6.55, 8.33, 9.07], "longitudinal_sound_speed_km_per_s": 4.48, "transverse_sound_speed_km_per_s": 2.43, "mean_sound_speed_km_per_s": 2.71, "debye_temperature_K": 328, "minimum_lattice_thermal_conductivity_W_per_m_K": 0.86}, "ground_state": {"method": "r²SCAN", "program": "dft", "energy_above_hull_meV_per_atom": 6, "magnetic_order": "none"}, "run_times": {"this_property": ["r²SCAN relaxation in a fixed cell for the elastic constants, 9 runs (46 atoms, 36 k-points): from 57 s (5 steps) to 3.2 min (8 steps) on 16 vCPUs (AMD EPYC), summing to 18 min."]}}